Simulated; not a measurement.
{"formula": "SrZrSiO5", "space_group": "C2/c", "property": "effective masses", "method": {"name": "r²SCAN without spin–orbit coupling or phonons, as the bare bands' conductivity masses, averaged over each edge's carriers at 300 K", "program": "The DFT code and BoltzTraP2 26.3.1", "known_error": "In our tests against HSE06 with spin–orbit coupling, r²SCAN's mean masses were 8% off for the electrons of 12 semiconductors and 13% off for the holes of nine, which were mostly too light."}, "notes": ["A carrier's mass is the harmonic mean over directions.", "The distance to the next band is the least at one k-point, among the states within 0.1 eV of the edge.", "Values are capped at 50 mₑ. A heavier mass is only rough, and the interpolation's noise can make it far too light.", "Coordinates of k are in the reciprocal axes of the conventional cell.", "The remaining notes are on the crystal's structure and ground state.", "The gap in r²SCAN is typically 20 to 30% too narrow, by our tests."], "structure": {"cell": {"a": 6.883, "b": 9.187, "c": 7.451, "beta": 113.41}, "sites": [["Sr", "4e", 0, 0.3348, 0.25], ["Zr", "4a", 0, 0, 0], ["Si", "4e", 0, 0.683, 0.25], ["O", "4e", 0, 0.078, 0.25], ["O", "8f", 0.0968, 0.2138, 0.6245], ["O", "8f", 0.1792, 0.4264, 0.9017]], "relaxed_in": "r²SCAN", "starting_structure": "a calculated one from the Alexandria database"}, "values": {"electron_mass_mₑ": 1.4, "electron_masses_by_direction_mₑ": {"at 3° from c": 0.81, "at 3° from the normal to the bc plane": 2.1, "along b": 2.2}, "electron_density_of_states_mass_mₑ": 1.4, "effective_density_of_conduction_states_at_300_K_per_cm3": 4.2e+19, "conduction_bottom_at": "Γ", "distance_to_the_next_conduction_band_eV": 0.33, "hole_mass_mₑ": 1.5, "hole_masses_by_direction_mₑ": {"along c": 0.51, "normal to the bc plane": 23, "along b": "over 50"}, "hole_density_of_states_mass_mₑ": 8.6, "effective_density_of_valence_states_at_300_K_per_cm3": 6.4e+20, "valence_top_at": "near k = (0.48, 0.04, −0.02)", "distance_to_the_next_valence_band_eV": 0.02}, "ground_state": {"method": "r²SCAN", "program": "dft", "energy_above_hull_meV_per_atom": 18, "magnetic_order": "none"}, "notes_on_the_results": {"notes": ["Holes, whose edge lies at a point near k = (0.48, 0.04, −0.02): 0.51 mₑ along c, 23.1 normal to the bc plane and 53 along b, with a harmonic mean of 1.48. Their density-of-states mass, with all bands and valleys, is 8.65 mₑ. At the edge's own wavevector, the next band lies 0.11 eV lower. Among the states within 0.1 eV of the edge, that vertical distance falls to about 0.02 eV."]}, "run_times": {"this_property": ["r²SCAN single point with band energies, 5 runs (16 atoms, 45 k-points): from 10 s (bands at 88 k-points) to 19 s (bands at 260 k-points) on 16 vCPUs (AMD EPYC), summing to 79 s.", "r²SCAN single point with band energies (16 atoms, 45 k-points, bands at 1 k-point): 7 s on 4 vCPUs (AMD EPYC).", "BoltzTraP2, band interpolation and Boltzmann transport (16 atoms, 8 bands, 598 irreducible k-points): 8 s on 4 vCPUs (Intel Xeon).", "Together these used 22 vCPU-minutes."]}}